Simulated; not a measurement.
{"formula": "Y12Cu6In", "space_group": "Im-3", "property": "optical response and colour of a metal", "method": {"name": "r²SCAN", "program": "dft", "known_error": "In our tests on 21 metals, its reflectance near 633 nm missed the measured one by 4 percentage points in the median, but by 19 to 28 in copper, TiN and AuAl₂, and in an earlier test by 38 in VN."}, "notes": ["The spectrum is that of independent particles, without local fields or spin–orbit coupling. The free electrons' damping isn't calculated, but taken as 0.1 eV. The transitions between bands are smeared by 0.1 eV, and their lifetimes, which would smooth peaks and dips, are left out.", "A reflectance is a flat surface's at normal incidence, and the colour is that of its mirror reflection in daylight. They and ε are means over polarisations. The film is free-standing and has that mean ε, and the sunlight is AM1.5G. The sphere is far smaller than the wavelength, and a value for a range is a mean over photon energy.", "r²SCAN puts the filled d bands of Cu too high, so any transitions from them begin too low, in a true metal by some tenths of an eV.", "The lowest plasmon is taken as the first energy at which ε₁ rises through zero with an ε₂ under 2, or under 5 if that zero is sharp. The strongest peak of energy loss can lie far higher."], "structure": {"cell": {"a": 9.885}, "sites": [["Y", "24g", 0, 0.188, 0.2993], ["Cu", "12e", 0.1225, 0, 0.5], ["In", "2a", 0, 0, 0]], "relaxed_in": "r²SCAN", "starting_structure": "a calculated one from the Alexandria database"}, "values": {"unscreened_plasma_energy_of_free_electrons_eV": 1.54, "lowest_plasmon_eV": 6.76, "interband_onset_eV": null, "reflectance_percent": {"450 nm": 52, "550 nm": 54, "633 nm": 54, "650 nm": 55}, "permittivity_at_633_nm": {"ε1": -2.7, "ε2": 16}, "interband_ε2": {"0.5 eV": 65, "0.75 eV": 49, "1 eV": 40, "1.25 eV": 35, "1.5 eV": 22, "2 eV": 16, "3 eV": 7.9, "5 eV": 5.7}, "plasmonic_quality_−ε1/ε2_at_633_nm": 0.17, "colour_CIELAB": {"L*": 78, "a*": 1, "b*": 2, "C*": 2}, "sunlight_absorbed_by_an_opaque_piece_percent": 43, "daylight_through_a_10_nm_film_percent": 30, "absorption_of_a_small_sphere_in_water_um2_per_um3": {"400 to 700 nm": 23, "700 to 1350 nm": 5.4}, "mean_interband_ε2_from_800_to_2500_nm": 41}, "ground_state": {"method": "r²SCAN", "program": "dft", "energy_above_hull_meV_per_atom": 0, "magnetic_order": "none"}, "notes_on_the_results": {"notes": ["The mean ε₁ first rises through zero at 0.12 eV, but with an ε₂ of 129 that is too damped to count as a plasmon. The lowest zero that is sharp, or has little loss, is the plasmon at 6.76 eV.", "Up to 8 eV, the mean ε₂ of the transitions between bands has local peaks of 67 at 0.5 eV and 5.1 at 7.2 eV. It is already over 1 at 0.3 eV, the lowest energy that is looked at, so no onset is given. A clear window, in which it stays under 1 just above the plasmon, is looked for only where the plasmon lies under 5 eV.", "The absorption of a small sphere of it in water has no strong, clear peak between 0.5 and 5 eV, but rises to 89 μm² per μm³ by 5 eV. The sphere's plasmon needs ε₁ near −3.5 and a small ε₂."]}, "run_times": {"this_property": ["r²SCAN single point with independent-particle optics (19 atoms, 5×5×5 k-mesh, 325 bands, k·p interpolation between the k-points): 2.3 min on 4 vCPUs (AMD EPYC)."]}}